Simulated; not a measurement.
{"property": "adsorption energy", "adsorbate": "CH3F", "adsorbate_name": "fluoromethane", "adsorbate_formula": "CH3F", "surface": "bare W(110)", "series": ["Adsorption of the fluoromethanes on bare W(110), changing the number of F", "Adsorption of compounds of C on bare W(110), changing the ligands", "Adsorption of CH3F on the close-packed faces of bare metals, changing the metal", "Adsorption of CH3F on the metals, nitrides and oxides that meet in selective deposition, changing the surface"], "definition": "The energy of the slab with one adsorbate, less those of the relaxed clean slab and the free adsorbate, so that a negative one means binding. It has no zero-point, thermal or spin–orbit term.", "method": "Plane-wave PAW DFT, with a dipole correction and Gaussian smearing of 0.2 eV, extrapolated to none. r²SCAN+rVV10 relaxed the slabs at a cutoff of 570 eV with a Γ-centred 3×3 mesh. rev-vdW-DF2, vdW-DF2 and RPBE each relaxed the lowest structure and its references again, with no search of its own (so a looser form may be lower in it) and with the slab scaled to its own lattice, at 510 eV (570 for vdW-DF2). The free adsorbate is in a box, at Γ with 0.01 eV of smearing. The DFT code's cutoffs are the middle of a smooth edge, and its single points have its search for lower electronic states. The slab's runs have no spin.", "slab": "The slab was cut from the bulk crystal, with 4 atomic layers. The lowest 2 are held at the bulk's places. Its cell has 64 W, and one adsorbate on one side, which is 0.88 per nm².", "search": "The learned potential PET-MAD with D3 and another learned potential proposed poses from 208 starts and 48 further moves. DFT took a few steps in 10 trials, and went on to relax 5. The search was for the whole molecule, and didn't look for its reactions, whose products may lie much lower. Starts were put in contact, so a barrier may lie between the gas and a structure here.", "known_errors": "Against 16 measured energies of NH₃ and small organic molecules on Cu, Ag, Au and Pt, r²SCAN+rVV10 failed our check. It missed them by 0.22 eV on average (31% of their mean), always binding too strongly, and changes between like cases by 0.22 eV (42%). The other methods' errors in the energies were 11% in rev-vdW-DF2, 34% in vdW-DF2 and 55% in RPBE (4 cases). None of those adsorbates had F. Against the RPA on its own structures, on Cu, Ru, Mo and TiN, r²SCAN+rVV10 bound molecules more strongly by 0.42 eV on average (44%, in 38 cases), and atoms and radicals by 0.45 eV (12%, in 17). rev-vdW-DF2 did so by 21% and 13%. In 70 random cases, two searches that were at least as thorough as this one differed by over 0.05 eV in five (by up to 1.2 eV, or about 50%), and in a sixth only one of them found a minimum with the molecule whole. So a lower structure is missed in a few per cent or more. In 25 cases, 1.3 to 2 times the area moved the energy by 0.02 eV on average (1%), and 0.19 at most. On ten metallic faces two more held layers moved CO's and O's energies by 0.06 eV on average (2%), and by 0.13 at most.", "adsorption_energy_eV": {"r²SCAN+rVV10": -0.47, "rev-vdW-DF2": -0.34, "vdW-DF2": -0.29, "RPBE": -0.03}, "agreement": "The 4 functionals agree on the sign. They span 0.44 eV, or 94% of r²SCAN+rVV10's value.", "in_r²SCAN+rVV10": {"geometry": {"about": "A bond here is a distance within 0.4 Å of the sum of two covalent radii, or 0.3 Å with H.", "binding": "Its F is bonded to 1 W of the surface.", "bonds_to_the_surface": {"adsorbate F (which had bonds to 1 C) to surface W": {"ang": [2.35], "bond_index_ICOBI": [0.15]}}, "height_of_its_lowest_F_over_the_outermost_W_ang": 2.42, "its_most_changed_bonds_free_and_adsorbed_ang": {"C–F": [[1.386, 1.427]], "C–H": [[1.09, 1.087], [1.091, 1.089], [1.09, 1.088]]}, "largest_move_in_the_slab_but_for_H_ang": {"W": 0.07}, "shortest_distance_to_its_periodic_images_ang": 9.08}, "parts_of_the_energy_eV": {"straining_the_slab": 0.04, "straining_the_adsorbate": 0.03, "joining_the_two_in_those_shapes": -0.55}, "rVV10's_term_within_the_whole_eV": -0.19, "bader_charges_e": {"net_on_the_adsorbate's_atoms": -0.04, "at_its_closest_bonds_before_and_after": {"adsorbate F (which had bonds to 1 C)": [-0.67, -0.7], "surface W": [-0.06, 0.14]}}, "dipole_of_the_free_adsorbate_debye": 1.76, "work_function_clean_and_covered_eV": [4.99, 4.27], "d_band_centre_of_the_clean_site_from_the_fermi_level_eV": {"W": 0.0}, "vibrations": {"about": "Harmonic and unscaled. The slab is fixed. Modes against the surface are rough, and those under 100 cm⁻¹ aren't listed.", "free_per_cm": [3110, 3108, 3020, 1490, 1489, 1478, 1195, 1195, 1053], "adsorbed_per_cm": [3162, 3141, 3035, 1467, 1464, 1447, 1173, 1167, 917, 208, 147, 133], "change_of_zero_point_energy_on_adsorption_eV": 0.03}, "structure": {"about": "In Å, from the slab's nearest atom, with z along the outward normal.", "cell_ang": [[10.951, 0.0, 0.0], [-3.65, 10.325, 0.0], [0.0, 0.0, 24.0]], "adsorbate": ["C 0.88 0.47 3.26", "H 1.84 -0.01 3.07", "H 0.50 0.25 4.25", "H 0.93 1.54 3.07", "F -0.07 -0.08 2.35"], "nearest_atoms_of_the_slab": ["W 0.00 0.00 0.00", "W 2.75 0.01 -0.09", "W 1.83 2.59 -0.08", "W -2.75 -0.01 -0.08", "W 0.91 -2.60 -0.08", "W -0.91 2.59 -0.08", "W -1.83 -2.59 -0.08", "W 3.65 -2.58 -0.07", "W 0.91 5.16 -0.07", "W 5.47 0.00 -0.07"]}}, "as_the_other_functionals_relaxed_it": {"rev-vdW-DF2": {"lattice_longer_by_percent": 0.3, "bond_from_its_F_to_W_ang": 2.42}, "vdW-DF2": {"lattice_longer_by_percent": 2.7, "bond_from_its_F_to_W_ang": 2.56}, "RPBE": {"lattice_longer_by_percent": 1.1, "binding": "No atom of it is within bonding distance of the surface, and it has no ordinary hydrogen bond.", "distance_from_its_F_to_W_ang": 4.11}}, "orbital_levels_from_the_vacuum_eV": {"about": "An empty level within 1.2 eV of the vacuum is left out.", "r²SCAN+rVV10": {"free_adsorbate": {"highest_filled": -8.42}}}, "runs_below": "They are those on the slab with its adsorbate, and any that ran out of memory. The references' had like inputs, and are left out with their warnings. The first steps were stopped after six on purpose, which the DFT code can call a failure.", "run_times": ["relaxations with a learned potential, and not DFT (69 atoms): 40 s on one shared H100.", "search for poses with the learned potential PET-MAD-S 1.6.0 and D3 (69 atoms): 510 s on 16 vCPUs (AMD EPYC).", "r²SCAN+rVV10 first steps from several poses in the DFT code, 3 runs (69 atoms): 860 to 1,822 s each on 8 vCPUs (AMD EPYC).", "r²SCAN+rVV10 relaxation, 4 runs (69 atoms): 143 to 752 s each on 8 vCPUs (AMD EPYC).", "r²SCAN+rVV10 forces at displaced structures, for vibrations, in the DFT code (69 atoms): 5,492 s on 8 vCPUs (Intel Xeon).", "r²SCAN+rVV10 single point, 3 runs (69 atoms): 279 to 924 s each on 8 vCPUs (AMD EPYC, Intel Xeon).", "rev-vdW-DF2 relaxation (69 atoms): 965 s on 8 vCPUs (Intel Xeon).", "rev-vdW-DF2 single point (69 atoms): 96 s on 8 vCPUs (AMD EPYC).", "vdW-DF2 relaxation (69 atoms): 1,280 s on 8 vCPUs (Intel Xeon).", "vdW-DF2 single point (69 atoms): 198 s on 8 vCPUs (Intel Xeon).", "RPBE relaxation (69 atoms): 934 s on 8 vCPUs (Intel Xeon).", "RPBE single point (69 atoms): 124 s on 8 vCPUs (Intel Xeon)."]}